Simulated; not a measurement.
{"material": "amorphous Sn₅₁In₂₃Hf₁₇Zn₉ oxide", "nominal_atomic_percent": {"Hf": 6.08, "In": 8.23, "O": 64.22, "Sn": 18.25, "Zn": 3.22}, "how_its_cells_were_made": "The learned potential PET-MAD-S 1.6 cooled 6 melts of about 98 atoms (starting temperature 3600 to 4000 K) at 78 to 250 K/ps, with its pressure corrected to DFT's, to 45% of their starting temperature, and then to 300 K in a few ps. VASP, in r²SCAN+rVV10 without spin, then relaxed each glass's atoms and volume at 0 K. Springs kept the hot anions from pairing. So fast a quench leaves more disorder than a real glass has, and the composition may really crystallise or unmix.", "cell": "Number 5 of 6. One cell's values scatter about the glass's.", "atoms_in_the_cell": {"Hf": 6, "In": 8, "O": 63, "Sn": 18, "Zn": 3}, "structure": {"method": "A learned potential's quench, last relaxed in r²SCAN+rVV10 by our DFT code.", "cubic_cell_side_angstrom": 10.615, "positions_angstrom": {"Hf": [[8.21, 3.26, 3.61], [0.77, 3.49, 2.98], [6.11, 1.7, 5.53], [2.8, 4.15, 0.21], [8.49, 0.93, 1.19], [2.31, 0.46, 8.05]], "In": [[2.54, 3.91, 7.37], [2.52, 6.08, 3.95], [5.22, 4.79, 5.71], [10.34, 1.53, 5.62], [5.11, 9.91, 7.35], [7.98, 8.18, 10.51], [7.34, 7.52, 7.01], [2.48, 0.84, 1.08]], "O": [[1.37, 8.09, 0.12], [10.37, 10.36, 1.22], [10.04, 4.7, 1.42], [6.6, 7.21, 2.28], [6.21, 10.33, 5.64], [3.24, 9.1, 8.04], [4.24, 0.9, 8.5], [9.59, 2.21, 2.52], [6.62, 1.46, 7.7], [0.82, 1.03, 9.56], [7.16, 1.59, 2.72], [10.06, 7.43, 4.89], [1.14, 1.74, 4.04], [3.29, 5.49, 6.23], [4.74, 5.98, 3.97], [3.78, 6.68, 8.82], [6.57, 1.48, 0.24], [8.95, 9.36, 3.32], [2.14, 10.3, 2.78], [0.58, 5.37, 3.85], [4.2, 3.97, 8.82], [9.14, 6.44, 7.1], [4.69, 3.71, 2.5], [4.5, 0.2, 1.52], [9.86, 3.47, 4.85], [6.67, 3.86, 9.66], [8.43, 5.43, 4.09], [6.25, 5.69, 7.34], [1.18, 7.33, 7.47], [2.19, 5.29, 1.87], [2.49, 3.8, 4.24], [4.96, 8.23, 0.15], [2.43, 7.91, 5.17], [9.51, 1.69, 7.6], [9.3, 7.32, 1.49], [8.82, 9.45, 6.67], [6.65, 3.56, 4.87], [1.72, 3.35, 9.22], [3.23, 0.15, 5.99], [6.86, 9.13, 8.42], [1.76, 2.76, 1.35], [0.38, 10.12, 5.03], [7.32, 7.88, 4.93], [7.29, 6.26, 10.13], [4.7, 1.46, 3.98], [5.07, 7.94, 6.49], [8.87, 10.4, 9.84], [2.5, 10.17, 10.08], [9.48, 4.51, 9.13], [7.33, 9.66, 1.21], [0.56, 4.76, 7.05], [9.75, 7.88, 9.38], [4.03, 2.42, 0.27], [4.49, 8.75, 3.37], [0.65, 9.85, 7.87], [1.17, 7.7, 2.74], [7.31, 4.3, 1.91], [1.25, 5.67, 10.09], [9.03, 2.45, 10.55], [8.19, 1.42, 5.1], [1.68, 2.03, 6.79], [4.41, 2.86, 6.26], [4.56, 5.45, 0.44]], "Sn": [[0.09, 8.64, 6.33], [8.34, 4.43, 0.19], [10.43, 2.69, 9.11], [2.96, 1.97, 4.94], [0.35, 9.51, 3.02], [8.47, 7.32, 3.36], [5.45, 2.27, 9.35], [5.35, 1.95, 1.94], [0.22, 9.65, 9.94], [5.53, 9.14, 1.79], [10.58, 6.12, 8.56], [3.19, 7.35, 6.94], [0.55, 6.44, 1.29], [5.61, 5.42, 2.16], [3.2, 8.26, 9.97], [5.54, 5.52, 9.23], [10.0, 5.43, 5.47], [8.16, 0.18, 8.03]], "Zn": [[3.1, 9.63, 4.36], [7.99, 10.0, 4.86], [5.46, 7.77, 4.6]]}}, "density": {"method": "The volume that VASP's r²SCAN+rVV10 gave after the learned potential's quench.", "known_error": "It was 4% from the measured density (root mean square) in 45 oxide glasses and dense films.", "g_per_cm3": 7.4}, "thermal_conductivity": {"method": "Calculated by the harmonic theory of Allen and Feldman, in r²SCAN+rVV10 without spin, by our plane-wave PAW DFT code. That relaxed the cell's atoms again at its volume, to 0.003 eV/Å, and found its force constants by perturbation theory, at 500 eV and Γ. They were interpolated to 4×4×4 wavevectors, with the long-ranged forces of the Born charges. A mode's diffusivity sums its couplings to the others by the heat flux, and we gave that sum's delta function a Gaussian's standard deviation of 1.1 meV, which is four spacings of the lower half of the modes. The modes have Bose–Einstein statistics, and the structure is frozen at every temperature. Anharmonicity, the long free paths of sound waves, any electrons' heat and a film's interfaces are left out.", "known_error": "It usually reads low, and it failed its check on films. For about 55 bulk oxide glasses at room temperature, it gave a median 0.8 of the measured value, and 0.65 to 1.1 for eight in ten. About a quarter of those were measured as diffusivities, which we multiplied by our own heat capacities. For 19 oxide and nitride films the median was 0.8 too, but that range was 0.5 to 1.6, and it predicted the changes between one laboratory's films no better than assuming none. In–Zn and In–Ga–Zn oxides read 0.45 to 0.75, and no oxide of Hf or Zr could be checked. Other temperatures are nearly unchecked, and the cold values can be much lower still, as Si₃N₄'s was at 100 K.", "at_300_k_w_per_m_k": 0.883, "along_x_y_and_z_at_300_k_w_per_m_k": [0.856, 0.929, 0.864], "by_temperature_w_per_m_k": {"100 K": 0.47, "150 K": 0.63, "200 K": 0.745, "250 K": 0.826, "300 K": 0.883, "400 K": 0.953, "500 K": 0.991, "600 K": 1.01}}, "dielectric_response": {"method": "Perturbation theory in r²SCAN+rVV10 by our DFT code, on a shifted 2×2×2 mesh, with the ions' part from the harmonic modes at Γ. One soft mode can dominate that part in a cell.", "known_error": "These weren't themselves checked against measurements. In 356 oxide cells both constants were a median 2% above those of a method in VASP, whose static constant erred by about 25% against measured oxides. That one was 1.6 to 1.8 times too high for five of nine films with much La or Zr, and only 0.4 to 0.6 of the four highest measured constants, those of Nb₂O₅, SrTa₂O₆, LaLuO₃ and a bismuth borate.", "electronic_dielectric_constant": 4.53, "static_dielectric_constant": 22.5, "mean_born_charges_e": {"Hf": 5.01, "In": 3.48, "O": -2.2, "Sn": 4.12, "Zn": 2.19}}, "notes_on_the_results": {"remarks": ["2 of the 6 melts showed Bragg peaks at first, and ended amorphous only when cooled again, faster."]}, "run_times": ["r²SCAN+rVV10 relaxation, perturbation theory with a field and Allen–Feldman sums in our DFT code (98 atoms): 675 s on 16 vCPUs (AMD EPYC)."]}